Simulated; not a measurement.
{"formula": "BaV2O6·H2O", "space_group": "P2_12_12_1", "property": "relaxed structure and ground state", "method": {"name": "rev-vdW-DF2", "program": "VASP 6.6.1", "in_general": "The crystal is relaxed with density functional theory in VASP, a plane-wave PAW code, using rev-vdW-DF2, a nonlocal van der Waals functional, with spin. DFT starts from a learned potential's guess (PET-MAD or PET-OMat) where that lies near the starting structure, and from the starting structure too where the guess goes far. A few collinear magnetic orders are tried wherever a moment survives, and the relaxation keeps the starting symmetry unless such an order lowers it. All this is at 0 K, for perfectly ordered crystals, without zero-point energy, spin–orbit coupling or a Hubbard U. VASP gives the energies, forces and stresses, and our own optimiser moves the atoms and the cell, with the stress corrected for the finite cutoff."}, "structure": {"cell": {"a": 7.377, "b": 8.998, "c": 9.814}, "sites": [["Ba", "4a", 0.2347, 0.1049, 0.472], ["V", "4a", 0.0305, 0.7713, 0.6772], ["V", "4a", 0.2186, 0.4965, 0.4904], ["O", "4a", 0.006, 0.2362, 0.6596], ["O", "4a", 0.0529, 0.5954, 0.5907], ["O", "4a", 0.0974, 0.38, 0.3944], ["O", "4a", 0.0991, 0.8591, 0.3406], ["O", "4a", 0.1439, 0.6052, 0.084], ["O", "4a", 0.1606, 0.3746, 0.8861], ["O", "4a", 0.215, 0.8751, 0.6705], ["H", "4a", 0.0138, 0.8706, 0.2632], ["H", "4a", 0.1524, 0.7599, 0.3308]], "relaxed_in": "rev-vdW-DF2", "starting_structure": "one from the Crystallography Open Database (Avtamonova et al., Izvestiya Akademii Nauk SSSR, Neorganicheskie Materialy, 1988), to which we added H by geometry", "before_relaxation": {"space_group": "P2_12_12_1", "cell": {"a": 7.412, "b": 9.011, "c": 9.741}, "sites": [["Ba", "4a", 0.2448, 0.0999, 0.4794], ["V", "4a", 0.0343, 0.7667, 0.6771], ["V", "4a", 0.2296, 0.4954, 0.4953], ["O", "4a", 0.0089, 0.2387, 0.6584], ["O", "4a", 0.054, 0.5894, 0.5916], ["O", "4a", 0.118, 0.3785, 0.396], ["O", "4a", 0.125, 0.861, 0.321], ["O", "4a", 0.1341, 0.6052, 0.0925], ["O", "4a", 0.144, 0.3736, 0.8959], ["O", "4a", 0.2213, 0.8639, 0.6709], ["H", "4a", 0.0615, 0.8351, 0.2348], ["H", "4a", 0.1735, 0.7696, 0.3637]]}}, "values": {"volume_Å3_per_atom": 13.57, "density_g_per_cm3": 3.6, "formation_energy_eV_per_atom": -2.341, "band_gap_eV": 3.07, "least_direct_gap_eV": 3.1, "magnetic_order": "none"}, "notes_on_the_results": {"notes": ["Relaxed BaV₂O₆·H₂O: space group P2_12_12_1, 48 atoms in the primitive cell, 13.57 Å³ per atom, 3.60 g/cm³", "Neighbours: Ba has 10 O at 2.75 to 3.02 Å. V1 and V2 have 4 O at 1.65 to 1.80 Å [VO₄ tetrahedron, angles 105 to 114°]. O1, O3, O5 and O7 have 1 V at 1.65 to 1.67 Å and 2 Ba at 2.76 to 2.99 Å. O2 has 2 V at 1.80 Å (139° apart) and 1 Ba at 3.02 Å. O4 has 2 H at 0.98 and 0.99 Å (106° apart) and 1 Ba at 2.75 Å. O6 has 2 V at 1.79 and 1.80 Å (158° apart). H1 and H2 have 1 O at 0.98 to 0.99 Å, and face 1 O at 1.75 to 1.91 Å (O–H···O 147 to 168°). The shortest V–V distance is 3.38 Å and Ba–V 3.53 Å.", "DFT ends in this structure both from the starting structure and from a learned potential's guess.", "Formation energy: −2.341 eV per atom, from bcc Ba (space group Im-3m), bcc V (space group Im-3m), O₂ molecules and H₂ molecules.", "Magnetism: no moments survive from a start with parallel spins.", "Band gap (rev-vdW-DF2): 3.07 eV, indirect, from Γ to the zone-boundary point k = (0.5, 0.5, 0). The least direct gap is 3.10 eV, at Γ. Here k is in the reciprocal axes of the conventional cell."]}, "run_times": {"this_calculation": ["The learned potential PET-OMat, first guess at the structure, which DFT may not use (48 atoms): 13 s on 4 vCPUs (Intel Xeon).", "VASP, rev-vdW-DF2 single point, 3 runs (48 atoms): from 4.9 min (8 k-points, spin-polarised, light settings) to 6.8 min (36 k-points) on 32 vCPUs (Intel Xeon), summing to 17 min.", "The learned potential PET-OMat, finite-difference Hessian to precondition DFT's relaxation, 2 runs (48 atoms): 16 s each on 4 vCPUs (Intel Xeon).", "VASP, rev-vdW-DF2 relaxation, 2 runs (48 atoms, 8 k-points): 21 min (9 steps) and 34 min (14 steps) on 32 vCPUs (Intel Xeon).", "VASP, rev-vdW-DF2 single point with band energies (48 atoms, 3×3×3 k-mesh, bands at 51 k-points): 19 min on 32 vCPUs (Intel Xeon).", "Together these used 48 vCPU-hours."]}}